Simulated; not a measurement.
{"formula": "Mg5AgSn4", "space_group": "P4/mmm", "property": "orbital make-up of the electronic states", "method": {"name": "r²SCAN, with Löwdin's projections of the states", "program": "our DFT code", "known_error": "In our tests on 61 crystals, our DFT code and VASP agreed within 0.05 eV on a centre and 1 point on a share nine times in ten, but another choice of orbitals often changes a share by 10 to 60% of itself, and typically moves a centre by 0.1 eV, or by 0.3 for an early metal's d and 0.7 for a metal's p."}, "notes": ["Our DFT code projects the states on free atoms' orbitals, made orthogonal by Löwdin's method, and our own script averages over energy, so counts and shares are approximate.", "A shell's centre is the mean energy of the middle 80% of its filled states, over all its element's atoms, and its marks are the means around their 10% and 90% points. Its count includes its share of the bonds, so a formally empty shell has one too.", "Energies are from the Fermi level, and states are counted down to −12 eV, or −17 for Sn 5s and Sn 5p. A shell may have gaps between its marks, so its centre is a mean and needn't be a level. Weight in a distant band can pull a mark far out, and the centre too.", "Densities of states are of both spins, and are converged to about 5%, except beside narrow peaks and in dips. Those at the Fermi level are averaged over about 0.1 eV, so beside a steep edge they take in its tail.", "These states are calculated without spin–orbit coupling, which would split Sn 5p.", "The remaining notes are on the crystal's structure and ground state.", "r²SCAN puts grey tin, the reference for Sn, about 0.1 eV per atom too far below white tin, the metal (against the real difference in Mehl et al., arXiv:2010.07168). So a metal's formation energy can be about 0.1 eV too high for each Sn atom, as our fit to measured intermetallics also finds, with a wide scatter. That changes its energy above the hull only where elemental Sn is a competing phase."], "caution": "Some of these results are doubtful; see the notes after them.", "values": {"filled_shells": {"Ag 4d": {"electrons_per_atom": 9.9, "centre_eV": -5.4, "lower_mark_eV": -5.9, "upper_mark_eV": -4.7}, "Sn 5s": {"electrons_per_atom": 1.8, "centre_eV": -7.2, "lower_mark_eV": -9.9, "upper_mark_eV": -2.1}, "Sn 5p": {"electrons_per_atom": 3.3, "centre_eV": -3.1, "lower_mark_eV": -6.9, "upper_mark_eV": -0.7}}, "states_at_the_fermi_level_per_eV_per_atom": 0.37, "mean_states_per_eV_per_atom_in_ranges_from_the_fermi_level": {"−1.5 to 0 eV": 0.36, "−0.3 to 0 eV": 0.37, "0 to 0.3 eV": 0.38, "0 to 1.5 eV": 0.39}, "shares_at_the_fermi_level_percent": {"Sn 5p": 45, "Sn 5s": 7, "Ag 4d": 1, "the rest": 48}, "states_at_the_fermi_level_per_eV_per_atom_of_its_element": {"Ag 4d": 0.035, "Sn 5s": 0.065, "Sn 5p": 0.42}}, "structure": {"cell": {"a": 3.288, "c": 20.747}, "sites": [["Mg", "1a", 0, 0, 0], ["Mg", "2g", 0, 0, 0.208], ["Mg", "2g", 0, 0, 0.419], ["Ag", "1d", 0.5, 0.5, 0.5], ["Sn", "2h", 0.5, 0.5, 0.1039], ["Sn", "2h", 0.5, 0.5, 0.3124]], "relaxed_in": "r²SCAN", "starting_structure": "a calculated one from the Alexandria database"}, "ground_state": {"method": "r²SCAN", "program": "our DFT code", "energy_above_hull_meV_per_atom": 112, "magnetic_order": "none"}, "notes_on_the_results": {"notes": ["Within 1.5 eV of the Fermi level the density of states, per eV and atom and averaged over about 0.1 eV, is highest (0.46) at the upper end of that range. Within 1.5 eV of the Fermi level it is lowest (0.29) at the lower end of that range.", "The rest of the states lies in shells that aren't named, such as most elements' outer s, or in no orbital, as between the atoms. At the Fermi level it is so large that the named shells are a poor description. Most metals' empty p shells aren't projected on, so their neighbours' counts and shares take in part of that weight."]}, "run_times": {"this_property": ["Our DFT code, r²SCAN single point with density of states (10 atoms, 363 k-points, 1,600-point k-mesh for the density of states): 20 s on 16 vCPUs (AMD EPYC)."]}}